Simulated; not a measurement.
{"formula": "Sr2V0.625Ti0.375O4", "space_group": "I4/mmm", "property": "random alloy", "of": {"alloy": "Sr2V1-xTixO4", "x": 0.375}, "method": {"name": "r²SCAN+U (U = 1.4 eV on Ti and 1 eV on V) on a special quasirandom cell of 112 atoms, at 0 K and without the entropy of mixing; the gap is HSE06's without spin–orbit coupling, from that cell's highest filled level to its lowest empty one", "program": "The DFT code, and icet 4.0 for the arrangement", "known_error": "In our tests on seven magnetic oxides of Ti or V, HSE06's gap was 0.9 to 2.2 eV wider than the measured one."}, "notes": ["The gap is that of one small arrangement, whose outermost levels may lie on a few atoms, so it can differ in a larger cell.", "In our tests two codes' mixing energies differed by up to 1.3 meV per atom, which here would be 0.04 eV in the interaction parameter.", "HSE06 can hold up the moments of an open d shell, and open a false gap in a compound that is really a metal, or make a real gap far too wide.", "r²SCAN+U can choose the wrong magnetic order for an end member, or give one to a crystal that really has none.", "The distances are means over each shared site's 6 nearest atoms.", "The formation energy is relative to fcc Sr (ferromagnetic in r²SCAN, unlike the real metal; the moments lower that metal by about 8 meV per Sr atom), Ti's fitted energy, V's fitted energy and O₂'s fitted energy."], "caution": "Some of these results are doubtful; see the notes after them.", "structure": {"cell": {"a": 3.896, "c": 12.397}, "sites": [["Sr", "4e", 0, 0, 0.3575], [{"V": 0.625, "Ti": 0.375}, "2a", 0, 0, 0], ["O", "4c", 0, 0.5, 0], ["O", "4e", 0, 0, 0.1562]], "relaxed_in": "r²SCAN+U", "starting_structure": "one between the relaxed Sr2VO4 and Sr2TiO4, both begun in the structure of Sr2VO4, which is a measured one from the Crystallography Open Database"}, "values": {"band_gap_eV": 2.54, "mixing_energy_meV_per_atom": -1.8, "interaction_parameter_eV_per_shared_site": -0.052, "formation_energy_eV_per_atom": -3.147, "net_spin_moment_μB_per_atom": 0.0, "mean_sizes_of_spin_moments_in_atomic_spheres_μB": {"V": 0.77}, "density_g_per_cm3": 5.1, "volume_Å3_per_atom": 13.44, "volume_above_vegards_law_percent": -0.1, "mean_nearest_neighbour_distances_Å": {"V–O": 1.94, "Ti–O": 1.96}}, "ground_state": {"method": "r²SCAN+U", "program": "dft", "energy_above_hull_meV_per_atom": 0}, "notes_on_the_results": {"notes": ["Those differ slightly, which adds to the error of any difference between the runs, and can by itself fail a check.", "The cell's spins were started in the antiferromagnetic order that was found for Sr2VO4, with its ions' orbitals filled as in the end members. No other start was tried, so a lower state may exist, and a real alloy's spins may be disordered. The mixing energy is taken from each end member's own lowest state, which for Sr2TiO4 has no moments.", "A U can give moments to a compound with one d electron that really has none, as it does the metal SrVO₃, and VO₂, whose ions really pair. An end member here has similarly small moments, so the alloy's values may share that doubt.", "The structure is the supercell's average, in Sr2VO4's symmetry, and the atoms lie up to 0.06 Å from its sites. A learned potential took the relaxation's first steps, and DFT finished it."]}, "run_times": {"this_property": ["r²SCAN+U single point, 20 runs: from 5 s (7 atoms, 100 k-points, spin-polarised) to 1.9 min (14 atoms, 256 k-points, spin-polarised) on 4 vCPUs, summing to 7.6 min.", "r²SCAN+U single point (14 atoms, 144 k-points, spin-polarised, light settings): 7 s on 16 vCPUs (AMD EPYC).", "r²SCAN+U single point (14 atoms, 50 k-points, spin-polarised): 3 s on one H100 GPU.", "r²SCAN+U search for the lowest filling of the orbitals, 5 runs (spin-polarised, light settings): from 4 s to 21 min (both of those: 14 atoms, 3×3×3 k-mesh) on 4 vCPUs, summing to 27 min.", "r²SCAN+U relaxation, 2 runs (spin-polarised): 24 s (7 atoms, 243 k-points, 7 steps) and 77 s (14 atoms, 120 k-points, 16 steps) on 4 vCPUs (Intel Xeon).", "r²SCAN+U relaxation, 2 runs (14 atoms, spin-polarised): 4 s (120 k-points, 3 steps) and 4 s (200 k-points, 6 steps) on one H100 GPU.", "r²SCAN+U relaxation, 2 runs (14 atoms, spin-polarised): 17 s (200 k-points, 2 steps) and 40 s (120 k-points, 14 steps) on 16 vCPUs (AMD EPYC).", "r²SCAN+U single point (14 atoms, 48 k-points, spin-polarised): 49 s on 4 vCPUs (Intel Xeon Platinum 8375C).", "r²SCAN+U single point with band energies, 3 runs (14 atoms, 200 k-points, spin-polarised): from 22 s (bands at 17 k-points) to 68 s (bands at 128 k-points) on 4 vCPUs (Intel Xeon), summing to 2.1 min.", "The learned potential PET-MAD, first guess at the structure, which DFT may not use (7 atoms): 16 s on 4 vCPUs (AMD EPYC).", "r²SCAN+U single point, 2 runs (7 atoms): 8 s (100 k-points, spin-polarised) and 11 s (400 k-points) on 4 vCPUs (AMD EPYC).", "r²SCAN+U single point (112 atoms, 48 k-points, spin-polarised): 16 min on 16 vCPUs (AMD EPYC).", "r²SCAN+U relaxation (7 atoms, 100 k-points, 5 steps): 8 s on 4 vCPUs (AMD EPYC).", "r²SCAN+U relaxation (112 atoms, 18 k-points, spin-polarised, 6 steps): 8.2 min on 16 vCPUs (AMD EPYC).", "r²SCAN+U single point with band energies, 2 runs (7 atoms, 400 k-points): 8 s (bands at 21 k-points) and 10 s (bands at 60 k-points) on 4 vCPUs (AMD EPYC).", "r²SCAN+U single point with band energies, 2 runs (112 atoms, 48 k-points, spin-polarised): 21 min (bands at 45 k-points) and 30 min (bands at 96 k-points) on 16 vCPUs (AMD EPYC).", "The learned potential PET-OMat, relaxations of the shaken end members, with the choice of their supercell (112 atoms): 50 s on 4 vCPUs (AMD EPYC).", "icet and the learned potential PET-OMat, search for a special quasirandom structure, and its relaxation to start DFT from (112 atoms): 36 s on 4 vCPUs (AMD EPYC).", "HSE06 single point with band energies (112 atoms, 4 k-points, bands at 2 k-points, spin-polarised): 3.2 h on 32 vCPUs (Intel Xeon).", "PBEsol+U single point, 2 runs (112 atoms, 4 k-points, spin-polarised): 41 to 48 s each on 16 vCPUs (AMD EPYC).", "PBEsol+U search for the lowest filling of the orbitals (112 atoms, 4 k-points, spin-polarised, light settings): 13 min on 16 vCPUs (AMD EPYC).", "HSE06 single point with band energies (112 atoms, 4 k-points, bands at 2 k-points, spin-polarised): 6.0 min on 32 vCPUs (AMD EPYC).", "Together these used 132 vCPU-hours and 11 s of an H100.", "Its runs, timed or not, include those on its pure end members."]}}